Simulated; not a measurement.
{"formula": "ZrV2", "space_group": "I4_122", "property": "relaxed structure and ground state", "method": {"name": "r²SCAN", "program": "VASP 6.6.1", "in_general": "The crystal is relaxed with density functional theory in VASP, a plane-wave PAW code, using r²SCAN, a meta-GGA functional, with spin. DFT starts from a learned potential's guess (PET-MAD or PET-OMat) where that lies near the starting structure, and from the starting structure too where the guess goes far. A few collinear magnetic orders are tried wherever a moment survives, and the relaxation keeps the starting symmetry unless such an order lowers it. All this is at 0 K, for perfectly ordered crystals, without zero-point energy, spin–orbit coupling, a Hubbard U or long-range dispersion forces. VASP gives the energies, forces and stresses, and our own optimiser moves the atoms and the cell, with the stress corrected for the finite cutoff.", "caveats": ["In our tests r²SCAN made most magnetic metals' net moments too large, a few by over half. A weak moment can be several times too large, and even a large one may not be real."]}, "notes": ["In our tests r²SCAN made most magnetic metals' net moments too large, a few by over half. A weak moment can be several times too large, and even a large one may not be real."], "values": {"volume_Å3_per_atom": 17.3, "density_g_per_cm3": 6.18, "formation_energy_eV_per_atom": 0.049, "cohesive_energy_eV_per_atom": 4.94, "band_gap_eV": 0.0, "magnetic_order": "antiferromagnetic", "net_spin_moment_μB_per_formula_unit": 0.0, "largest_atomic_spin_moment_μB": 1.26}, "structure": {"cell": {"a": 5.534, "c": 6.781}, "sites": [["Zr", "4a", 0, 0, 0], ["V", "8f", 0.5039, 0.25, 0.125]], "relaxed_in": "r²SCAN", "starting_structure": "a measured one from the Crystallography Open Database", "before_relaxation": {"space_group": "Fd-3m", "origin_choice": 2, "cell": {"a": 7.439}, "sites": [["Zr", "8a", 0.125, 0.125, 0.125], ["V", "16d", 0.5, 0.5, 0.5]]}}, "measured": ["Measured at an unlisted temperature, in space group Fd-3m: a = 7.439 Å (Physica Status Solidi, Sectio A: Applied Research 31, 655, 1975; COD 1539828). The relaxed volume is 0.9% larger. The relaxed crystal is less symmetric than the measured one: its cell's shape differs by strains of up to 9.6%, and its atoms are displaced by up to 0.02 Å."], "notes_on_the_results": {"notes": ["Relaxed ZrV₂: space group I4_122, which is within 0.1 Å of space group I4_1/amd, 6 atoms in the primitive cell, 17.30 Å³ per atom, 6.18 g/cm³", "The crystal began in space group Fd-3m with 6 atoms in the primitive cell, and lost some of that symmetry.", "Neighbours: Zr has 12 V (4 at 2.89, 4 at 3.19 and 4 at 3.23 Å) and 4 Zr at 3.24 Å. V has 6 V (2 at 2.57, 2 at 2.61 and 2 at 2.77 Å) and 6 Zr (2 at 2.89, 2 at 3.19 and 2 at 3.23 Å) [icosahedron].", "Formation energy: 0.049 eV per atom, from ω-Zr (space group P6/mmm, lower in r²SCAN than its usual form) and bcc V (space group Im-3m).", "Magnetism: undecided, since the lowest states are too close to rank with confidence. One has a net moment of 0.8 μB per formula unit, and the results here are for another, which is antiferromagnetic, with no net moment. Spins are parallel out to 2.57 Å, and opposed in all of the V–V pairs at 2.61 Å and in all at 2.77 Å. The moments within atomic spheres, whose radii are about 0.4 of each atom's shortest bond and so grow with it, are V ±1.26 μB.", "This is the lowest state found from seven collinear starts. On the structure relaxed from parallel spins, rougher runs with fewer k-points give the states these energies in meV per V, by the share of V–V pairs that are opposed: 2/3 at 2.63 Å and 2/3 at 4.56 Å, −15.2; half at 2.63 Å and half at 4.56 Å, −13.8; parallel (0.9 μB on V), 0; 1/4 at 2.63 Å and half at 4.56 Å (0.9 to 1.2 μB on V), +4.8; this order (2/3 at 2.63 Å and 1/3 at 4.56 Å), +16.5. With each relaxed and with the full k-points, this state lies 36 meV per V below parallel spins. The order that is lowest in the list was relaxed too, and ended clearly higher. The list leaves out further states, from +31 up.", "This order ends lower than in the list, after a relaxation that strains the crystal by up to 9.3%.", "Band gap (r²SCAN): none, so it is a metal. The density of states at the Fermi level, averaged over about 0.1 eV, is 0.92 per eV per atom."]}, "run_times": {"this_calculation": ["VASP, r²SCAN single point, 13 runs: from 79 s (6 atoms, 4×4×4 k-mesh, spin-polarised, light settings) to 62 min (12 atoms, 108 k-points, spin-polarised, light settings) on 4 vCPUs, summing to 2.7 h.", "VASP, r²SCAN single point, 2 runs (12 atoms, spin-polarised): 6.0 min (200 k-points) and 8.0 min (108 k-points, light settings) on 16 vCPUs (AMD EPYC).", "The learned potential PET-OMat, finite-difference Hessian to precondition DFT's relaxation, 5 runs: from 7 s (6 atoms) to 8 s (12 atoms) on 4 vCPUs (Intel Xeon), summing to 36 s.", "VASP, r²SCAN relaxation (6 atoms, 6×6×6 k-mesh, spin-polarised, 5 steps): 43 min on 4 vCPUs (AMD EPYC).", "VASP, r²SCAN relaxation, 4 runs (spin-polarised): from 5.5 min (6 atoms, 6×6×6 k-mesh, 3 steps) to 64 min (12 atoms, 96 k-points, 8 steps) on 16 vCPUs, summing to 83 min.", "VASP, r²SCAN single point with band energies (12 atoms, 200 k-points, bands at 78 k-points, spin-polarised): 17 min on 16 vCPUs (AMD EPYC).", "Together these used 44 vCPU-hours."]}}